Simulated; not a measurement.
{"step": "(CH3)3CNH2* → CH3C(CH2)(CH3)NH2* + H*", "face": "Ir(111)", "about": "Part of a network of reactions for the thermal atomic layer deposition of Ir on itself. The slab was cut from the crystal at rev-vdW-DF2's lattice (a = 3.859 Å), and is 11.1 Å thick, with its lowest 67% of atoms held. In rev-vdW-DF2's tests of this slab with Cl, CO and an adatom, a finer k-mesh than the energies' moved an energy of adsorption by up to 0.02 eV (1.0%), a wider cell (where the site was the same) by 0.05 eV (2.3%), and more held layers by 0.06 eV (2.9%), where the percentages are of those energies' mean size.", "method": "Plane-wave PAW DFT in our DFT code. rev-vdW-DF2 made the structures and vibrations, from starts that learned potentials proposed, and r²SCAN+rVV10, optB88-vdW and RPBE are single points on those structures. optB88-vdW is close kin to rev-vdW-DF2, so their agreement shows little, and RPBE has no dispersion, so it binds large fragments too weakly. A star marks what is adsorbed. Each fragment is alone in its cell on a clean face, where a film that grows is crowded and rough. Energies are electronic, with no zero-point energy unless they say so. The slab is Ir96, with its lowest 64 atoms held, in a cell of 1.03 nm² by 30 Å, with a dipole correction. Its k-mesh is 2×2 shifted for structures and 3×3 shifted for energies, which are extrapolated from a Gaussian smearing of 0.2 eV. Each energy had a search for lower electronic states. rev-vdW-DF2's also tested for a magnet, and the other methods have spin only where it found one. Wavenumbers are with the slab held still, so by the reduced mass the stretch of a bond to one of its atoms is too low, by up to about half where that atom is much the lighter. Reactants and products are each at their lowest found, and apart, from runs that aren't among those timed here. Free molecules and solids were relaxed in rev-vdW-DF2 too, in cells and meshes of their own, and each method has one cutoff for them and the slab. Atoms count as bonded within 1.22 times the sum of their covalent radii plus 0.1 Å, and hollows of different stacking aren't told apart.", "search": "The learned potential PET-MAD began 18 scans and 40 guesses with the bonds half made, and refined the lowest, which it also tried at 24 other places. Another learned potential climbed from 32 copies of the lowest tops. DFT tried 1 of the lowest paths, and a lower one may exist. Moves between sites and conformers are taken to be faster than the step. One calculator jumped between all these structures, which is the likely cause of any warning on its trajectory's energy.", "known_errors": ["Against 15 barriers of small molecules on Ru, Rh, Ir and NiAl, derived from measurements (three are those of functionals that match molecular beams, one of them RPBE), the mean absolute error was 0.41 eV (46% of the mean size) in rev-vdW-DF2, 0.50 (55%) in r²SCAN+rVV10, 0.35 (39%) in optB88-vdW and 0.16 (18%) in RPBE. On average rev-vdW-DF2 put the 7 from the gas 0.56 eV (77%) too low, the 5 splittings on the surface 0.29 eV (31%) too low and the 3 recombinations 0.28 eV (22%) too high. In rev-vdW-DF2, 29 differences between them of over 0.2 eV (0.87 on average) were 58% off, and 86% had the right sign. So rev-vdW-DF2 missed our pass mark (0.2 eV and 25%, with differences under 50% off and 85% right in sign). RPBE met it. Trends between faces are barely tested. No measured case had a halogen, a precursor or a large ligand, or was on Mo or a silicide.", "A random 162 steps were searched again on PET-MAD alone, about three times as hard and from another seed. In rev-vdW-DF2 its top was over 0.1 eV lower (about 14% of a typical barrier) in 24, and that much higher in 11. Only 10 of the lower ones were converged saddles that lead to the products, and those were at most 0.5 eV lower.", "As a test of the program alone, VASP made r²SCAN+rVV10 single points on the same structures for 1099 steps of smaller fragments without spin. Its barriers differed from our DFT code's by a mean 0.004 eV (0.6% of their mean size), and by at most 0.03."], "outcome": "The top is a saddle that was converged on DFT's forces, with a negative curvature along its mode. DFT relaxations from its two sides gave the structures before and after it. Those could stop at 0.05 eV/Å, so either may be a shelf and no true minimum.", "top_above_the_reactants_eV": {"rev-vdW-DF2": 0.63, "r²SCAN+rVV10": 0.56, "optB88-vdW": 0.75, "RPBE": 0.9, "range": "0.34 eV, 48% of their mean size (0.19 eV without RPBE)"}, "top_above_the_free_molecule_eV": {"rev-vdW-DF2": -0.94, "r²SCAN+rVV10": -1.27, "optB88-vdW": -0.87, "RPBE": 0.47, "range": "1.74 eV, 196% of their mean size (0.40 eV without RPBE)", "signs": "differ, but only by RPBE's"}, "reaction_energy_eV": {"rev-vdW-DF2": -0.23, "r²SCAN+rVV10": -0.35, "optB88-vdW": -0.16, "RPBE": 0.06, "range": "0.41 eV, 205% of their mean size (0.19 eV without RPBE)", "signs": "differ, but only by RPBE's"}, "rates": {"about": "By transition-state theory, at kT/h over the highest in free energy of the top and the two sides, with no tunnelling, diffusion or count of equivalent paths. Where two fragments meet, a constant is per site, and is to be multiplied by both coverages. The adsorbate's atoms vibrate harmonically on a rigid slab, with imaginary modes and those under 50 cm⁻¹ raised to that, which understates the entropy of what is loosely bound.", "°C": [200, 300, 400], "forward": {"rev-vdW-DF2_zero_point_change_to_the_top_eV": -0.14, "rev-vdW-DF2_prefactor_over_the_top_at_300_°C_per_s": "2.0e+12", "log10_rate_constant_per_s": {"rev-vdW-DF2": [7.0, 8.0, 8.7], "r²SCAN+rVV10": [7.8, 8.6, 9.2], "optB88-vdW": [5.7, 6.9, 7.8], "RPBE": [4.2, 5.7, 6.7], "range": [3.6, 2.9, 2.5], "range_without_RPBE": [2.1, 1.7, 1.4]}}, "backward": {"rev-vdW-DF2_zero_point_change_to_the_top_eV": -0.02, "rev-vdW-DF2_prefactor_over_the_top_at_300_°C_per_s": "9.2e+12", "log10_rate_constant_per_s": {"rev-vdW-DF2": [4.0, 5.6, 6.7], "r²SCAN+rVV10": [3.5, 5.1, 6.3], "optB88-vdW": [3.5, 5.1, 6.3], "RPBE": [4.2, 5.8, 6.9], "range": [0.7, 0.7, 0.6], "range_without_RPBE": [0.5, 0.5, 0.4]}}, "from_the_gas": {"about": "Of an ideal gas that is trapped at every collision, and then either leaves or takes this step, on 15 sites a nm².", "collisions_per_site_and_s_at_10_Pa": [9400.0, 8600.0, 7900.0], "log10_chance_per_collision": {"rev-vdW-DF2": [0.0, 0.0, 0.0], "r²SCAN+rVV10": [0.0, 0.0, 0.0], "optB88-vdW": [0.0, 0.0, 0.0], "RPBE": [-9.7, -8.8, -8.2], "range": [9.7, 8.8, 8.2], "range_without_RPBE": [0.0, 0.0, 0.0]}}}, "in_rev-vdW-DF2": {"apart": {"(CH3)3CNH2*": "N to 1 Ir", "CH3C(CH2)(CH3)NH2*": "C to 1 Ir; N to 1 Ir", "H*": "H to 1 Ir"}, "along_the_path": {"before": {"eV_against_the_top_on_the_structures_mesh": -0.63, "parting_C1–H2_Å": 1.11, "bonded": "N to 1 Ir"}, "top": {"eV_against_the_top_on_the_structures_mesh": 0.0, "parting_C1–H2_Å": 1.48, "bonded": "C to 1 Ir; H to 1 Ir; N to 1 Ir"}, "after": {"eV_against_the_top_on_the_structures_mesh": -0.61, "parting_C1–H2_Å": 2.51, "bonded": "C to 1 Ir; H to 3 Ir; N to 1 Ir"}}, "at_the_top": {"bonds_to_the_slab_Å": {"C1–Ir(s)": [2.29], "H2–Ir(s)": [1.65], "N14–Ir(s)": [2.16]}, "own_bonds_Å": {"C1–C5": 1.53, "C5–C6": 1.52, "C5–C10": 1.54, "C5–N14": 1.51}, "bader_charge_e": 0.23, "bader_charges_e": {"C1": -0.13, "C5": 0.32, "C6": 0.01, "C10": 0.01, "N14": -0.93}, "work_function_eV": {"clean": 5.75, "with_it": 4.1}, "d_band_centre_of_the_bonded_atoms_when_clean_eV": -2.13, "largest_move_of_a_slab_atom_Å": 0.15, "wavenumbers_cm-1": "833i 71 90 106 145 196 232 247 279 345 351 396 418 544 595 648 743 764 881 897 935 981 1041 1072 1095 1133 1196 1220 1301 1347 1367 1387 1395 1421 1442 1449 1556 1962 2820 2928 2936 2965 2974 3003 3015 3020 3285 3360", "structure_Å": "C1 0.00 0.00 2.42; H2 0.65 1.00 1.55; H3 0.85 0.28 3.07; H4 0.03 -1.10 2.37; C5 -1.29 0.50 3.06; C6 -1.30 2.01 3.27; H7 -0.44 2.32 3.89; H8 -1.23 2.56 2.31; H9 -2.23 2.35 3.76; C10 -1.45 -0.20 4.42; H11 -0.61 0.06 5.09; H12 -1.46 -1.29 4.30; H13 -2.38 0.11 4.92; N14 -2.49 0.11 2.23; H15 -2.69 -0.89 2.38; H16 -3.32 0.62 2.56; Ir(s) 0.19 0.24 0.15; Ir(s) -2.54 0.25 0.08"}}, "notes": ["No barrier was sought between the gas and its adsorbed state."], "run_times": ["a search for a fragment's poses with the learned potential PET-MAD (112 atoms): 817 s on 16 vCPUs (AMD EPYC).", "a search for a step's saddles with the learned potential PET-MAD (112 atoms): 1,161 s on 16 vCPUs (AMD EPYC).", "rev-vdW-DF2 search for a saddle and its ends in our DFT code, with the learned potential PET-MAD choosing the steps (112 atoms): 955 s on 16 vCPUs (AMD EPYC).", "rev-vdW-DF2 relaxation of a slab in our DFT code (96 atoms): 58 s on 16 vCPUs (AMD EPYC).", "rev-vdW-DF2 single point on a slab in our DFT code, with a search for lower electronic states, 3 runs (96 to 112 atoms): 37 to 699 s each on 16 vCPUs (AMD EPYC).", "r²SCAN+rVV10 single point on a slab in our DFT code, with a search for lower electronic states, 2 runs (96 to 112 atoms): 276 to 352 s each on 16 vCPUs (AMD EPYC).", "optB88-vdW single point on a slab in our DFT code, with a search for lower electronic states, 2 runs (96 to 112 atoms): 70 to 104 s each on 16 vCPUs (AMD EPYC).", "RPBE single point on a slab in our DFT code, with a search for lower electronic states, 2 runs (96 to 112 atoms): 52 to 107 s each on 16 vCPUs (AMD EPYC).", "searches for saddles and their ends with a learned potential, and not DFT (112 atoms): 11 s on one shared H100.", "rev-vdW-DF2 force constants of an adsorbate by finite differences in our DFT code, 3 runs (112 atoms): 1,052 to 1,190 s each on 16 vCPUs (AMD EPYC)."]}